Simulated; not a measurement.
{"formula": "Au13Ge2", "space_group": "P-1", "property": "plasma frequency and Fermi velocity", "method": {"name": "r²SCAN", "program": "The DFT code and BoltzTraP2 26.3.1", "known_error": "In our tests on 28 metals, its plasma frequencies missed the measured ones by 13% in the median and were mostly too high, most of all in the magnets Fe and FeSn, at 1.7 and 2.6 times the measured."}, "notes": ["BoltzTraP2 interpolated the bands from 3061 irreducible k-points. The sums over the Fermi surface are at 300 K, without spin–orbit coupling. The plasma frequency is Drude's, unscreened. All electrons are taken to have one mean free path λ, which isn't calculated. Correlations that make electrons heavier are left out."], "structure": {"cell": {"a": 5.381, "b": 7.037, "c": 7.665, "alpha": 99.97, "beta": 98.57, "gamma": 102.79}, "sites": [["Au", "1a", 0, 0, 0], ["Au", "2i", 0.041, 0.6916, 0.7292], ["Au", "2i", 0.1973, 0.7223, 0.3975], ["Au", "2i", 0.2541, 0.1383, 0.5008], ["Au", "2i", 0.2749, 0.595, 0.0385], ["Au", "2i", 0.4969, 0.5779, 0.6884], ["Au", "2i", 0.5084, 0.9937, 0.8041], ["Ge", "2i", 0.2043, 0.2512, 0.8292]], "relaxed_in": "r²SCAN", "starting_structure": "a calculated one from the Alexandria database"}, "values": {"plasma_frequency_eV": 4.66, "rms_fermi_velocity_1e5_m_per_s": 7.86, "resistivity_times_mean_free_path_1e-16_ohm_m2": 19.0, "lowest_plasma_frequency_eV": 4.15, "highest_plasma_frequency_eV": 5.21, "resistivity_times_mean_free_path_along_best_axis_1e-16_ohm_m2": 15.6, "resistivity_times_mean_free_path_along_worst_axis_1e-16_ohm_m2": 23.0}, "ground_state": {"method": "r²SCAN", "program": "dft", "energy_above_hull_meV_per_atom": 71, "magnetic_order": "none"}, "notes_on_the_results": {"notes": ["The plasma frequency is 5.21 eV at 21° from [1−10], 4.55 at 11° from [111] and 4.15 at 9° from [11−1], with a root mean square of 4.66. On their own k-mesh, these sums have 0.24 states per eV and atom at the Fermi level.", "The resistivity times λ is 15.6 × 10⁻¹⁶ Ω m² at 22° from [1−10], 19.8 at 19° from [111] and 23.0 at 19° from [11−1], with a harmonic mean of 19.0."]}, "run_times": {"this_property": ["r²SCAN single point with band energies, 12 runs (15 atoms, 200 k-points): from 35 s (bands at 146 k-points) to 98 s (bands at 320 k-points) on 16 vCPUs (Intel Xeon), summing to 14 min.", "BoltzTraP2, band interpolation and Boltzmann transport, 4 runs (15 atoms, 5 bands): from 5 s (146 irreducible k-points) to 59 s (3,061 irreducible k-points) on 4 vCPUs (AMD EPYC), summing to 86 s.", "Together these used 3.9 vCPU-hours."]}}